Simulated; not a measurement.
{"formula": "Mg2Zn3SeS4", "space_group": "I-4m2", "property": "Seebeck coefficient against doping and temperature", "of": {"carriers": "holes"}, "method": {"name": "Boltzmann equation at a constant relaxation time, on HSE06's bands with spin–orbit coupling, as our own script fitted them to its levels and r²SCAN's", "program": "The DFT code and BoltzTraP2 26.3.1", "known_error": "In our only tests with gaps over 1 eV in r²SCAN, on three oxides and TiCoSb, whose gaps reach 2.2 eV, it fell short of all 14 measured coefficients, typically by a third. Our checks add no k-points between the lines that a note describes, so a value can occasionally be off by several times what they show, above all where many bands cross near an edge, as in a supercell."}, "notes": ["Each mass is that of one parabolic band with as many holes and the same conductivity or Seebeck coefficient.", "The values without an axis are for grains of all orientations side by side.", "While one sign of carrier conducts, the coefficient depends on how the relaxation time changes with energy, and not on its length. The second set of values has scattering in proportion to the density of states, which in doped crystals missed measurements by more, nearly always falling short, and sometimes had the wrong sign.", "Doping only moves the Fermi level in the static crystal's bands, which is crude at 10²¹ per cm³. Phonon drag and polarons are left out, and whether the crystal can be so doped or so heated isn't calculated.", "The remaining notes are on the crystal's structure and ground state.", "The gap in r²SCAN is typically 20 to 30% too narrow, by our tests."], "caution": "Some of these results are doubtful; see the notes after them.", "values": {"net_doping_per_cm3": [1e+18, 1e+19, 1e+20, 1e+21], "seebeck_coefficient_microvolt_per_K": {"300 K": [660, 463, 277, 107], "600 K": [746, 548, 350, 156], "900 K": [782, 583, 385, 188]}, "seebeck_coefficient_with_scattering_by_density_of_states_microvolt_per_K": {"300 K": [512, 319, 162, 96], "600 K": [682, 485, 296, 141], "900 K": [747, 549, 353, 170]}, "seebeck_coefficient_by_axis_microvolt_per_K": {"a": {"300 K": [677, 480, 292, 111], "600 K": [753, 554, 356, 158], "900 K": [785, 586, 388, 189]}, "c": {"300 K": [593, 396, 210, 67], "600 K": [698, 500, 305, 132], "900 K": [754, 556, 359, 174]}}, "conductivity_over_relaxation_time_1e18_per_ohm_m_s": {"300 K": [0.024, 0.23, 2.3, 22], "600 K": [0.022, 0.22, 2.2, 21], "900 K": [0.021, 0.2, 2.0, 20]}, "conductivity_over_relaxation_time_by_axis_1e18_per_ohm_m_s": {"a": {"300 K": [0.028, 0.28, 2.8, 30], "600 K": [0.029, 0.29, 2.9, 28], "900 K": [0.028, 0.28, 2.8, 27]}, "c": {"300 K": [0.014, 0.14, 1.2, 6.6], "600 K": [0.0081, 0.08, 0.77, 5.8], "900 K": [0.0063, 0.063, 0.62, 5.4]}}, "fermi_level_below_the_valence_band_top_eV": {"300 K": [-0.11, -0.05, 0.02, 0.11], "600 K": [-0.3, -0.18, -0.06, 0.09], "900 K": [-0.51, -0.33, -0.15, 0.06]}, "conductivity_mass_in_electron_masses": {"300 K": [1.2, 1.2, 1.2, 1.3], "600 K": [1.3, 1.3, 1.3, 1.3], "900 K": [1.4, 1.4, 1.4, 1.4]}, "seebeck_mass_in_electron_masses": {"300 K": [3.6, 3.7, 3.9, 3.9], "600 K": [3.5, 3.5, 3.5, 3.2], "900 K": [3.1, 3.1, 3.1, 2.9]}, "highest_power_factor_over_relaxation_time_1e10_W_per_m_K2_s": {"300 K": 28, "600 K": 52, "900 K": 69}, "doping_at_that_power_factor_per_cm3": {"300 K": 6e+20, "600 K": 8e+20, "900 K": 1e+21}, "seebeck_coefficient_at_that_power_factor_microvolt_per_K": {"300 K": 150, "600 K": 172, "900 K": 188}, "gap_of_these_bands_eV": 3.47}, "structure": {"cell": {"a": 3.917, "c": 27.898}, "sites": [["Mg", "4e", 0, 0, 0.1925], ["Zn", "2a", 0, 0, 0], ["Zn", "4e", 0, 0, 0.4066], ["Se", "2c", 0, 0.5, 0.25], ["S", "4f", 0, 0.5, 0.0467], ["S", "4f", 0, 0.5, 0.6403]], "relaxed_in": "r²SCAN", "starting_structure": "a calculated one, made by putting other elements into a structure from the Materials Project or the Crystallography Open Database and relaxing it with the learned potential PET-OMat"}, "ground_state": {"method": "r²SCAN", "program": "dft", "energy_above_hull_meV_per_atom": 41, "magnetic_order": "none"}, "notes_on_the_results": {"notes": ["The bands are r²SCAN's, corrected by a fit to HSE06's own levels at 37 k-points. Near the edges the fit misses a point that is left out of it by about 6 meV, on average.", "The bands have a gap of 3.47 eV, against a gap of 2.93 eV in r²SCAN with spin–orbit coupling.", "The sums count the calculated bands' states within 1.2 eV of the band edges, with BoltzTraP2's limit on the Fermi function's argument (fd._FD_XMAX) set to 60. For the second set, our script finds the mean squared velocity at each energy in bins of 0.005 meV, on up to eight randomly shifted k-meshes.", "BoltzTraP2 interpolated the bands from 553 k-points that symmetry leaves distinct, and misses further points near the edges by about 2 meV. The crystal's lattice planes lie up to 13.9 Å apart, so each k-point near a band edge was put on a line of 16 across the zone, at right angles to those planes. As a check, the sums were repeated with lines of half as many, and with a Fourier series that is smoother from one line to the next, each time with other random shifts. That changes the given tables of Seebeck coefficients and conductivities by 3% or less, with a coefficient's size taken as at least 86 μV/K and at most 500.", "The highest power factor is sought among the dopings of 10¹⁷ to 10²¹ per cm³ that give the coefficient the carriers' own sign, and leave the Fermi level within 0.5 eV of the gap. At 900 K it is still rising at one of those limits."]}, "run_times": {"this_property": ["r²SCAN+SOC single point with band energies, 7 runs (10 atoms, 49 k-points): from 12 s (bands at 30 k-points) to 46 s (bands at 122 k-points) on 16 vCPUs, summing to 3.7 min.", "r²SCAN+SOC single point with band energies, 2 runs (10 atoms, 49 k-points): 12 s (bands at 4 k-points) and 20 s (bands at 6 k-points) on 4 vCPUs.", "Gaussian-process model of a hybrid's correction to the bands, 3 runs: 1 to 2 s each on 4 vCPUs (Intel Xeon), summing to 4 s.", "HSE06+SOC single point with band energies, 2 runs (10 atoms, 25 k-points, light settings): 2.8 min (bands at 13 k-points) and 3.4 min (bands at 18 k-points) on 16 vCPUs (AMD EPYC).", "BoltzTraP2, band interpolation and Boltzmann transport, 3 runs (10 atoms, 22 bands): from 28 s (292 irreducible k-points) to 49 s (553 irreducible k-points) on 4 vCPUs (AMD EPYC), summing to 1.9 min.", "Together these used 2.8 vCPU-hours."]}}